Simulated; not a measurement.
{"formula": "Co3ZnAl4", "space_group": "P4/mmm", "property": "Bader charges", "method": {"name": "r²SCAN, with Bader's analysis of the density", "program": "our DFT code", "known_error": "In our tests on over 100 crystals, our DFT code's and VASP's mean charges of an element differed by 0.01 e in the median, and by about 0.3 e at most, in perchlorates, where our DFT code's match a calculation with all the electrons."}, "notes": ["Sites are numbered by element in the order of the structure's list, and are given only where an element's atoms differ by 0.05 e or more.", "A Bader charge is not an oxidation state: in a salt it's usually smaller, and in an alloy it also counts how the atoms share the space.", "Our own script averages the atoms' charges, and gives any maximum of the density on a bond between two like atoms of a non-metal or metalloid to those atoms.", "Electrons between the atoms, as in an electride, count as an atom's unless the density has a maximum there.", "The remaining notes are on the crystal's structure and ground state.", "r²SCAN puts the magnetic metals Cr, Fe and Co too low in energy beside many of their compounds, so one that has been made can seem unstable, most of all where that element is among its competing phases.", "r²SCAN can give a metal moments that are too large, or that the real one lacks, and can choose the wrong order."], "structure": {"cell": {"a": 2.894, "c": 11.676}, "sites": [["Co", "1a", 0, 0, 0], ["Co", "2g", 0, 0, 0.2422], ["Zn", "1b", 0, 0, 0.5], ["Al", "2h", 0.5, 0.5, 0.1183], ["Al", "2h", 0.5, 0.5, 0.352]], "relaxed_in": "r²SCAN", "starting_structure": "a calculated one from the Alexandria database"}, "values": {"mean_charges_e": {"Co": -2.15, "Zn": -0.84, "Al": 1.82}, "charges_of_unlike_sites_e": {"Co1": -2.06, "Co2": -2.2, "Al1": 1.95, "Al2": 1.69}, "mean_basin_volumes_Å3": {"Co": 18.7, "Zn": 17.3, "Al": 6.1}}, "ground_state": {"method": "r²SCAN", "program": "our DFT code", "energy_above_hull_meV_per_atom": 44, "magnetic_order": "antiferromagnetic"}, "run_times": {"this_property": ["Our DFT code, r²SCAN single point with Bader charges (16 atoms, 576 k-points, spin-polarised): 34 s on 16 vCPUs (AMD EPYC)."]}}